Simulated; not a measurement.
{"formula": "Na2ZnGe2Se6", "space_group": "I4/mcm", "property": "the gap and the moments in a hybrid functional", "method": {"name": "a hybrid functional, starting from the crystal as relaxed in r²SCAN+rVV10", "program": "dft", "settings": {"hybrid": "PBE0"}, "run_in": "PBE0", "as_run": ["The DFT code calculated the crystal as relaxed in r²SCAN+rVV10, with no atom moved, in PBE0, which has 25% exact exchange at every range, with the rest of exchange and correlation from PBE."], "in_general": "Bands and any moments are made self-consistent in the hybrid from the ground state's magnetic order, with atoms held and without spin–orbit coupling. The less a crystal screens, the more exact exchange it needs. In our tests against 125 nonmagnetic solids' measured gaps, HSE06 was mostly nearer where PBE0 gave under 5 eV, which averaged 0.5 too wide. PBE0 was nearer above. Beyond 6.5 eV both fell short. The DFT code gives the levels and the moments, and our own scripts find the band edges among them."}, "notes": ["The DFT code calculated the crystal as relaxed in r²SCAN+rVV10, with no atom moved, in PBE0, which has 25% exact exchange at every range, with the rest of exchange and correlation from PBE."], "structure": {"cell": {"a": 7.745, "c": 18.72}, "sites": [["Na", "8f", 0, 0, 0.1163], ["Zn", "4b", 0, 0.5, 0.25], ["Ge", "8g", 0, 0.5, 0.0857], ["Se", "8h", 0.164, 0.664, 0], ["Se", "16l", 0.1691, 0.6691, 0.3379]], "relaxed_in": "r²SCAN+rVV10", "starting_structure": "a measured one from the Crystallography Open Database"}, "values": {"band_gap_by_PBE0_in_eV": 2.91}, "notes_on_the_results": {"notes": ["Band gap (PBE0): 2.91 eV, indirect, from a point near k = (0.22, 0.22, 0) to the zone-boundary point k = (0, 0, 1). The least direct gap is 3.08 eV, at the zone-boundary point k = (0, 0, 1). r²SCAN+rVV10's own gap is 1.62 eV, and its least direct gap is 1.74 eV. Here k is in the reciprocal axes of the conventional cell."]}, "run_times": {"this_calculation": ["PBE0 single point with band energies (22 atoms, 3×3×3 k-mesh, bands at 7 k-points): 2.2 min on 16 vCPUs (Intel Xeon)."]}}